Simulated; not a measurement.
{"formula": "Fe2PtAu", "space_group": "P4/mmm", "property": "optical response and colour of a metal", "method": {"name": "r²SCAN", "program": "dft", "known_error": "In our tests on 21 metals, its reflectance near 633 nm missed the measured one by 4 percentage points in the median, but by 19 to 28 in copper, TiN and AuAl₂, and in an earlier test by 38 in VN."}, "notes": ["The spectrum is that of independent particles, without local fields or spin–orbit coupling. The free electrons' damping isn't calculated, but taken as 0.1 eV. The transitions between bands are smeared by 0.1 eV, and their lifetimes, which would smooth peaks and dips, are left out.", "A reflectance is a flat surface's at normal incidence, and the colour is that of its mirror reflection in daylight. They and ε are means over polarisations. The film is free-standing and has that mean ε, and the sunlight is AM1.5G. The sphere is far smaller than the wavelength, and a value for a range is a mean over photon energy.", "r²SCAN puts the filled d bands of Au too high, so any transitions from them begin too low, in a true metal by some tenths of an eV. These are the figures of the magnetic order that is given, and can change much with that order. The plasma energy and colour can be far off if the moments are false.", "The lowest plasmon is taken as the first energy at which ε₁ rises through zero with an ε₂ under 2, or under 5 if that zero is sharp. The strongest peak of energy loss can lie far higher. Over 8 eV ε₁ often grazes zero, so the plasmon can be many eV wide, and another zero could have counted. Its energy hasn't been tested against measurement.", "The remaining notes are on the crystal's structure and ground state.", "r²SCAN puts the magnetic metals Cr, Fe and Co too low in energy beside many of their compounds, so one that has been made can seem unstable, most of all where that element is among its competing phases.", "r²SCAN can give a metal moments that are too large, or that the real one lacks, and can choose the wrong order."], "structure": {"cell": {"a": 2.746, "c": 7.666}, "sites": [["Fe", "2g", 0, 0, 0.2399], ["Pt", "1c", 0.5, 0.5, 0], ["Au", "1d", 0.5, 0.5, 0.5]], "relaxed_in": "r²SCAN", "starting_structure": "a calculated one from the Alexandria database"}, "values": {"unscreened_plasma_energy_of_free_electrons_eV": 6.49, "least_unscreened_plasma_energy_over_polarisations_eV": 5.91, "polarisation_of_plasmon_and_onset": "across c", "lowest_plasmon_eV": 22.65, "interband_onset_eV": null, "reflectance_percent": {"450 nm": 52, "550 nm": 60, "633 nm": 64, "650 nm": 64}, "permittivity_at_633_nm": {"ε1": -9.4, "ε2": 22}, "interband_ε2": {"0.5 eV": 33, "0.75 eV": 32, "1 eV": 26, "1.25 eV": 24, "1.5 eV": 25, "2 eV": 21, "3 eV": 13, "5 eV": 6.8}, "plasmonic_quality_−ε1/ε2_at_633_nm": 0.42, "colour_CIELAB": {"L*": 82, "a*": 1, "b*": 7, "C*": 7}, "sunlight_absorbed_by_an_opaque_piece_percent": 35, "daylight_through_a_10_nm_film_percent": 24, "width_of_hyperbolic_range_eV": 0.0, "absorption_of_a_small_sphere_in_water_um2_per_um3": {"400 to 700 nm": 17, "700 to 1350 nm": 4.9}, "mean_interband_ε2_from_800_to_2500_nm": 28}, "ground_state": {"method": "r²SCAN", "program": "dft", "energy_above_hull_meV_per_atom": 69, "magnetic_order": "ferromagnetic"}, "notes_on_the_results": {"notes": ["The free electrons' plasma energy is 6.49 eV (6.8 across c and 5.9 along c). The plasmon is given for light polarised across c, where the crystal conducts best. That polarisation's ε₁ first rises through zero at 9.80 eV, but with an ε₂ of 2.6 that is too damped to count as a plasmon. With such a loss a zero counts only if its width is under a fifth of its energy, and this one's width is 7.45 eV. The lowest zero that is sharp, or has little loss, is the plasmon at 22.65 eV.", "For light polarised across c, the ε₂ of the transitions between bands is already over 1 at 0.3 eV, the lowest energy that is looked at, so no onset is given. A clear window, in which it stays under 1 just above the plasmon, is looked for only where the plasmon lies under 5 eV.", "At 633 nm, depending on the polarisation, it reflects 67% across c and 59% along c, a contrast of 8 points.", "The absorption of a small sphere of it in water has no strong, clear peak between 0.5 and 5 eV, but rises to 76 μm² per μm³ by 5 eV. The sphere's plasmon needs ε₁ near −3.5 and a small ε₂.", "From 3.07 eV to 3.60 eV, ε₁ is negative for one polarisation and positive for another, and that is the widest of several such stretches. But to count as hyperbolic it has to be larger in size than ε₂ in both, and no such range is 0.05 eV wide. Within that stretch it comes nearest at 3.40 eV, where ε is −3.6 + 10i across c and 1.2 + 12i along c."]}, "run_times": {"this_property": ["r²SCAN single point with independent-particle optics (4 atoms, 3,468 k-points, 1,734-point k-mesh for the optics, 74 bands, k·p interpolation between the k-points, spin-polarised): 2.5 min on 4 vCPUs (Intel Xeon)."]}}